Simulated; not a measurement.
{"formula": "RaNiOsO6", "space_group": "P312", "property": "refractive index and optical absorption", "method": {"name": "r²SCAN+U by independent particles, moved to HSE06's gap, without excitons, local fields, phonons or spin–orbit coupling", "program": "dft", "known_error": "We have no test on magnets, and in our tests on 54 other crystals with direct gaps over 1.2 eV, it missed the refractive index measured below the gap by 3% on average."}, "notes": ["HSE06 can hold up moments and open a false gap in a compound that is really a metal, as many with one d electron or a mixed valence are.", "The onsets share the error of HSE06's gap. In our tests on 44 magnetic insulators of 3d metals, HSE06 missed the measured gap, mostly an edge of absorption, by 0.7 eV on average, and was usually too wide.", "The remaining notes are on the crystal's structure and ground state.", "Nearly all the compounds of Ra from which the hull is built are copies of like elements' compounds, so a missing competing phase is likelier than usual.", "In our tests on oxides of divalent Mn or Ni, the gap in r²SCAN with a U was mostly too narrow, by up to 1.8 eV.", "r²SCAN+U can choose the wrong magnetic order, or give one to a crystal that really has none."], "caution": "Some of these results are doubtful; see the notes after them.", "structure": {"cell": {"a": 5.269, "c": 5.724}, "sites": [["Ra", "1a", 0, 0, 0], ["Ni", "1d", "1/3", "2/3", 0.5], ["Os", "1f", "2/3", "1/3", 0.5], ["O", "6l", 0.4086, 0.0244, 0.6871]], "relaxed_in": "r²SCAN+U (U = 2.4 eV on Ni)", "starting_structure": "a guess, made by putting other elements into another crystal's structure, with its cell estimated from like compounds, by learned potentials and a fit to DFT's volumes"}, "values": {"refractive_index_at_long_wavelengths": 2.55, "electronic_permittivity": 6.52, "refractive_index_at_589_nm": 2.71, "refractive_index_at_589_nm_by_polarisation": {"across c": 2.73, "along c": 2.7}, "birefringence_at_long_wavelengths": 0.292, "birefringence_at_589_nm": 0.222, "abbe_number": null, "onset_of_direct_absorption_at_1_per_μm_eV": 1.4, "onset_above_band_gap_eV": 0.02, "onset_of_direct_absorption_at_10_per_μm_eV": 2.4, "direct_absorption_at_589_nm_per_μm": 9.5, "efficiency_of_an_ideal_solar_cell_0.5_μm_thick_by_direct_absorption_percent": 32.7}, "ground_state": {"method": "r²SCAN+U", "program": "dft", "energy_above_hull_meV_per_atom": 23, "magnetic_order": "antiferromagnetic"}, "notes_on_the_results": {"notes": ["Every transition is moved up by 0.82 eV, which makes the least direct gap 1.38 eV, as in HSE06. That is also its band gap.", "The transition across r²SCAN+U's least direct gap is weak: its Kane energy 2|p|²/m is 0.09 eV, as a mean over polarisations (0.14 across c and 0.00 along c). No transition at that point up to 3.0 eV higher has a mean Kane energy of 1 eV.", "Some polarisation reaches 1 per μm at 1.38 eV, and at 1.85 eV all of them do, a spread of 0.47 eV. By axis, it is first reached at 1.39 eV across c and 1.85 eV along c.", "Up to 8 eV, the mean ε₂, smoothed by 0.1 eV, has peaks of 8.2 at 3.3 eV, 2.2 at 6.3 eV and 1.6 at 7.5 eV.", "Light of 589 nm lies above the direct gap, so the index there is the real part of a complex one, which we haven't tested and which can change fast with the wavelength. The mean index rises by 0.1092 from 656 to 486 nm, for an Abbe number of 15.6, which doesn't count, since the crystal absorbs at or near those wavelengths.", "Sunlight (AM1.5G) offers 33.8 mA/cm² above the band gap of 1.38 eV, of which a film 500 nm thick on a mirror, with no reflection at its front, absorbs 32.9. With only the radiative loss of a perfect absorber with that gap, a film's efficiency would be 32.7%. That is as uncertain as the absorption near the edge.", "The shift exceeds the gap that it corrects, so the strength of the absorption near the edge is uncertain. Where that absorption is strong, the index is uncertain too, even at long wavelengths. In a magnet one shift for all transitions is crude, and those within an ion's own shell, which colour many such crystals, are missing. If p, d or f levels of Os form a band edge, spin–orbit coupling mixes them, which can brighten a weak or forbidden transition, though not one that parity forbids, and can shrink the spread between polarisations.", "The order of its spins splits polarisations that the given structure makes alike, so the spread of the onsets is unsure, and the birefringence may owe something to that order."]}, "run_times": {"this_property": ["HSE06 single point with band energies (18 atoms, 24 k-points, bands at 5 k-points, spin-polarised): 2.5 min on 32 vCPUs (Intel Xeon).", "r²SCAN+U single point with independent-particle optics, 2 runs (18 atoms, 168 k-points, spin-polarised): 5.8 min (1 k-point for the optics, 54 empty bands) and 42 min (88 empty bands, k·p interpolation between the k-points) on 16 vCPUs (Intel Xeon).", "Together these used 14 vCPU-hours."]}}